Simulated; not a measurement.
{"formula": "Mn2P2O7", "space_group": "C2/m", "property": "the electronic and static permittivities, Born charges and optical vibrations at Γ", "method": {"name": "the dielectric response, starting from the crystal as relaxed in HSEsol", "program": "our DFT code", "run_in": "HSEsol", "as_run": ["Our DFT code calculated the response to a field and the vibrations at Γ by perturbation theory in HSEsol, for the relaxed crystal, in its magnetic order. The force constants come from a coarser k-mesh than usual, on which soft polar vibrations come out too soft."], "by_quantity": ["birefringence: HSEsol, of the electrons alone, at long wavelengths; in size", "refractive index: HSEsol, of the electrons alone, at long wavelengths"], "in_general": "Perturbation theory gives the electronic permittivity and, except in most magnets, the Born charges. Where it can't take the ground state's functional, another stands in. Harmonic vibrations give the ions' part. Against measurements, r²SCAN's electronic permittivity was typically 5% off (HSE06's 2%), at worst 31% high or 66% low, and the top frequency 3%. Across 120 crystals, r²SCAN's static permittivity was typically 4% off below 20, and 21% above. Our DFT code gives the electrons' response and force constants. A repeat uses VASP. Our own scripts take slopes where runs give only forces or Berry phases, impose symmetry and sum rules, find the modes, and apply Gonze and Lee's formulas."}, "caution": "Some of these results are doubtful; see the notes after them.", "structure": {"cell": {"a": 6.575, "b": 8.511, "c": 4.529, "beta": 102.64}, "sites": [["Mn", "4g", 0, 0.3093, 0], ["P", "4i", 0.2173, 0, 0.408], ["O", "2c", 0, 0, 0.5], ["O", "4i", 0.3748, 0, 0.7071], ["O", "8j", 0.2261, 0.1479, 0.2245]], "relaxed_in": "HSEsol", "starting_structure": "a calculated one from the Materials Project"}, "values": {"electronic_permittivity": 2.94, "static_permittivity": 8.9, "refractive_index": 1.715, "birefringence": 0.025, "lowest_optical_vibration_at_Γ_in_cm⁻¹": 102, "highest_vibration_at_Γ_without_the_longitudinal_shift_in_cm⁻¹": 1141, "highest_vibration_at_Γ_with_the_longitudinal_shift_in_cm⁻¹": 1246}, "notes_on_the_results": {"notes": ["Our DFT code calculated the response to a field and the vibrations at Γ by perturbation theory in HSEsol, for the relaxed crystal, in its magnetic order. The force constants come from a coarser k-mesh than usual, on which soft polar vibrations come out too soft.", "Electronic permittivity ε∞, with the ions held: 2.94 along b, and from 2.90 to 2.98 in the plane of a and c, with a mean of 2.94. Well below the gap and above the vibrations, the mean gives a refractive index of 1.715, and the birefringence is 0.025.", "Born charges in e, as means over directions: Mn +2.47, P +3.95, O1 −2.08 (principal values −4.25, −1.03 and −0.97), O2 −1.83 (principal values −2.72, −1.51 and −1.26), O3 −1.78 (principal values −2.63, −1.59 and −1.12).", "Static permittivity, with the ions free and the cell held: 7.32 along b, and from 7.45 to 12.0 in the plane of a and c, with a mean of 8.91. Of the 5.97 that the ions add to the mean, 2.18 comes from the vibration at 156 cm⁻¹ (kinetic energy 61% Mn, 28% O and 11% P), 0.91 from that at 255 cm⁻¹ (53% Mn and 38% O) and 0.52 from that at 302 cm⁻¹ (51% O and 40% Mn). The lowest vibration that adds 0.1 or more is at 102 cm⁻¹ (88% O), and adds 0.34. The polar vibrations' mean frequency, weighted by what each adds and taken over inverse squares, is 189 cm⁻¹.", "Optical vibrations at Γ, without the longitudinal shift, run from 102 to 1141 cm⁻¹, and number 30. The lowest one's kinetic energy is 88% O, and the highest one's 92% O. With the field that a long polar wave brings, the highest frequency in any direction is 1246 cm⁻¹, and that vibration's kinetic energy is 60% O and 40% P."]}, "run_times": {"this_calculation": ["Our DFT code, HSEsol DFPT Γ-point phonons with their ground state (22 atoms, 20 k-points, spin-polarised): 40 min on 32 vCPUs (AMD EPYC).", "Our DFT code, HSEsol single point (22 atoms, 12 k-points, spin-polarised): 1.8 min on 16 vCPUs (Intel Xeon).", "Our DFT code, HSEsol DFPT permittivity and Born charges with their ground state (22 atoms, 12 k-points, spin-polarised): 9.4 min on 16 vCPUs (Intel Xeon).", "Together these used 24 vCPU-hours."]}}